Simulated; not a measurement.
{"formula": "BaGe2As2", "space_group": "P4_2mc", "property": "Seebeck coefficient against doping and temperature", "of": {"carriers": "holes"}, "method": {"name": "Boltzmann equation at a constant relaxation time, on HSE06's bands with spin–orbit coupling, as our own script fitted them to its levels and r²SCAN's", "program": "The DFT code and BoltzTraP2 26.3.1", "known_error": "In our tests on 16 doped crystals with gaps under 1 eV in r²SCAN, it missed 66 measured coefficients by 20 μV/K in the median, and nine in ten by under 70. Our checks add no k-points between the lines that a note describes, so a value can occasionally be off by several times what they show, above all where many bands cross near an edge, as in a supercell."}, "notes": ["Each mass is that of one parabolic band with as many holes and the same conductivity or Seebeck coefficient. Those are of the holes alone, and count the undoped crystal's own among them.", "The values without an axis are for grains of all orientations side by side.", "While one sign of carrier conducts, the coefficient depends on how the relaxation time changes with energy, and not on its length. The second set of values has scattering in proportion to the density of states, which in doped crystals missed measurements by more, nearly always falling short, and sometimes had the wrong sign.", "The highest power factor is sought among the dopings of 10¹⁷ to 10²¹ per cm³ that give the coefficient the carriers' own sign, and leave the Fermi level within 0.5 eV of the gap.", "Doping only moves the Fermi level in the static crystal's bands, which is crude at 10²¹ per cm³. Phonon drag and polarons are left out, and whether the crystal can be so doped or so heated isn't calculated."], "caution": "Some of these results are doubtful; see the notes after them.", "values": {"net_doping_per_cm3": [1e+18, 1e+19, 1e+20, 1e+21], "seebeck_coefficient_microvolt_per_K": {"300 K": [325, 146, 42, null], "600 K": [418, 229, 84, null], "900 K": [281, 282, 123, null]}, "seebeck_coefficient_with_scattering_by_density_of_states_microvolt_per_K": {"300 K": [274, 102, 12, null], "600 K": [360, 172, 33, null], "900 K": [361, 219, 57, null]}, "seebeck_coefficient_by_axis_microvolt_per_K": {"a": {"300 K": [324, 146, 43, null], "600 K": [418, 229, 86, null], "900 K": [248, 283, 126, null]}, "c": {"300 K": [325, 147, 39, null], "600 K": [418, 228, 80, null], "900 K": [361, 280, 115, null]}}, "conductivity_over_relaxation_time_1e18_per_ohm_m_s": {"300 K": [0.098, 0.94, 7.2, null], "600 K": [0.088, 0.86, 6.9, null], "900 K": [0.12, 0.77, 6.3, null]}, "conductivity_over_relaxation_time_by_axis_1e18_per_ohm_m_s": {"a": {"300 K": [0.1, 0.96, 7.4, null], "600 K": [0.09, 0.87, 7.1, null], "900 K": [0.12, 0.79, 6.6, null]}, "c": {"300 K": [0.094, 0.9, 6.9, null], "600 K": [0.085, 0.82, 6.5, null], "900 K": [0.1, 0.73, 5.9, null]}}, "undoped_seebeck_coefficient_microvolt_per_K": {"600 K": -12, "900 K": -6}, "undoped_seebeck_coefficient_with_scattering_by_density_of_states_microvolt_per_K": {"600 K": 462, "900 K": 330}, "undoped_seebeck_coefficient_by_axis_microvolt_per_K": {"a": {"600 K": -89, "900 K": -70}, "c": {"600 K": 212, "900 K": 189}}, "undoped_conductivity_over_relaxation_time_1e18_per_ohm_m_s": {"600 K": 0.0049, "900 K": 0.084}, "undoped_conductivity_over_relaxation_time_by_axis_1e18_per_ohm_m_s": {"a": {"600 K": 0.0054, "900 K": 0.095}, "c": {"600 K": 0.0037, "900 K": 0.062}}, "undoped_carriers_of_each_sign_per_cm3": {"600 K": 3e+16, "900 K": 6e+17}, "fermi_level_below_the_valence_band_top_eV": {"300 K": [-0.03, 0.05, 0.24, null], "600 K": [-0.12, 0.01, 0.23, null], "900 K": [-0.22, -0.05, 0.2, null]}, "conductivity_mass_in_electron_masses": {"300 K": [0.29, 0.3, 0.39, null], "600 K": [0.32, 0.33, 0.41, null], "900 K": [0.36, 0.37, 0.45, null]}, "seebeck_mass_in_electron_masses": {"300 K": [0.27, 0.27, 0.3, null], "600 K": [0.28, 0.28, 0.32, null], "900 K": [0.3, 0.3, 0.33, null]}, "highest_power_factor_over_relaxation_time_1e10_W_per_m_K2_s": {"300 K": 2.0, "600 K": 5.4, "900 K": 9.6}, "doping_at_that_power_factor_per_cm3": {"300 K": 1e+19, "600 K": 4e+19, "900 K": 8e+19}, "seebeck_coefficient_at_that_power_factor_microvolt_per_K": {"300 K": 136, "600 K": 139, "900 K": 138}, "gap_of_these_bands_eV": 0.69}, "structure": {"cell": {"a": 7.815, "c": 8.663}, "sites": [["Ba", "2a", 0, 0, 0], ["Ba", "2c", 0, 0.5, 0.023], ["Ge", "4e", 0.1633, 0.5, 0.6076], ["Ge", "4e", 0.3346, 0.5, 0.3673], ["As", "8f", 0.2307, 0.2457, 0.7555]], "relaxed_in": "r²SCAN+rVV10", "starting_structure": "a measured one from the Crystallography Open Database"}, "ground_state": {"method": "r²SCAN+rVV10", "program": "dft", "energy_above_hull_meV_per_atom": 0, "magnetic_order": "none"}, "notes_on_the_results": {"notes": ["The bands are r²SCAN's, corrected by a fit to HSE06's own levels at 34 k-points. Near the edges the fit misses a point that is left out of it by about 5 meV, on average.", "The bands have a gap of 0.69 eV, against a gap of 0.42 eV in r²SCAN with spin–orbit coupling. HSE06 was made self-consistent on a thin k-mesh, which can widen a narrow gap by about 0.05 eV.", "Within 0.3 eV of their top, the valence bands have maxima at Γ (one valley).", "The sums count the calculated bands' states within 1.2 eV of the band edges, with BoltzTraP2's limit on the Fermi function's argument (fd._FD_XMAX) set to 60. For the second set, our script finds the mean squared velocity at each energy in bins of 0.005 meV, on up to eight randomly shifted k-meshes.", "BoltzTraP2 interpolated the bands from 319 k-points that symmetry leaves distinct, and misses further points near the edges by about 2 meV. The crystal's lattice planes lie up to 8.7 Å apart, so each k-point near a band edge was put on a line of 20 across the zone, at right angles to those planes. As a check, the sums were repeated with lines of half as many, and with a Fourier series that is smoother from one line to the next, each time with other random shifts. That changes the given tables of Seebeck coefficients and conductivities by 1% or less, with a coefficient's size taken as at least 86 μV/K and at most 500.", "The undoped crystal's own electrons and holes change the coefficient by 10 μV/K or more up to 10¹⁸ per cm³ at 900 K, and the second set's often at heavier doping and lower temperature too. Those values hang on the gap, and on giving electrons and holes the same relaxation time.", "The undoped values hang on the gap, and the coefficient above all on the assumption that electrons and holes have the same relaxation time. At 600 and 900 K the two sets disagree even in its sign, so the bands alone don't settle it. At 600 K they hold only for a perfect crystal, since a real one's defects can outnumber so few carriers. At 300 K so few carriers cross the gap that they aren't given.", "A null Seebeck coefficient at one doping is where the Fermi level would lie over 0.5 eV beyond the gap, which wasn't calculated.", "The remaining notes are on the crystal's structure and ground state.", "In r²SCAN+rVV10, a gap as narrow as this crystal's is often half the real one, or less."]}, "run_times": {"this_property": ["r²SCAN single point, 2 runs (20 atoms): 18 s (3×3×3 k-mesh) and 43 s (5×5×5 k-mesh) on 4 vCPUs (AMD EPYC).", "r²SCAN single point with band energies, 2 runs (20 atoms, 48 k-points): 18 s (bands at 16 k-points) and 30 s (bands at 46 k-points) on 16 vCPUs (AMD EPYC).", "r²SCAN+SOC single point with band energies, 7 runs (20 atoms, 36 k-points): from 30 s (bands at 4 k-points) to 1.8 min (bands at 40 k-points) on 16 vCPUs (AMD EPYC), summing to 8.2 min.", "Gaussian-process model of a hybrid's correction to the bands, 3 runs: 1 to 2 s each on 4 vCPUs (Intel Xeon), summing to 5 s.", "HSE06+SOC single point with band energies, 5 runs (20 atoms, 8 k-points, bands at 6 k-points, light settings): 1.9 to 3.6 min each on 32 vCPUs (AMD EPYC), summing to 14 min.", "r²SCAN+SOC single point with band energies, 3 runs (20 atoms, 36 k-points, bands at 56 k-points): 1.8 to 11 min each on 16 vCPUs (Intel Xeon), summing to 18 min.", "BoltzTraP2, band interpolation and Boltzmann transport, 3 runs (20 atoms, 22 bands): from 15 s to 22 s (both of those: 319 irreducible k-points) on 4 vCPUs (AMD EPYC), summing to 53 s.", "BoltzTraP2, band interpolation and search for valleys (20 atoms, 22 bands, 157 irreducible k-points): 3 s on 4 vCPUs (AMD EPYC).", "Together these used 15 vCPU-hours."]}}